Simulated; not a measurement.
{"formula": "Y3Pt4In4", "space_group": "Immm", "property": "electric field gradients and quadrupole couplings", "method": {"name": "r²SCAN", "program": "dft", "known_error": "These runs use's own PAW data, which differ from the ground state's."}, "notes": ["The gradients are for atoms at rest. Vzz is the tensor's principal value of largest size. A coupling is the size of eQVzz/h, for the isotope's tabulated quadrupole moment Q (Stone, IAEA, INDC(NDS)-0833, 2021). A site's number counts its element's sites in the structure's order.", "Spin–orbit coupling is left out, which can move the gradients at and beside Pt and In. In our tests it moved some heavy elements' by next to nothing, and Bi's in Bi₂Se₃ by over half."], "caution": "Some of these results are doubtful; see the notes after them.", "structure": {"cell": {"a": 3.84, "b": 7.951, "c": 15.63}, "sites": [["Y", "2a", 0, 0, 0], ["Y", "4j", 0.5, 0, 0.3898], ["Pt", "4h", 0, 0.2004, 0.5], ["Pt", "4i", 0, 0, 0.2397], ["In", "8l", 0, 0.3039, 0.3322]], "relaxed_in": "r²SCAN", "starting_structure": "a calculated one from the Alexandria database"}, "values": {"sites": {"Y1": {"Vzz_1e21_V_per_m2": 7.04, "asymmetry": 0.52}, "Y2": {"Vzz_1e21_V_per_m2": 6.18, "asymmetry": 0.58}, "Pt1": {"Vzz_1e21_V_per_m2": 27.7, "asymmetry": 0.65, "Vzz_axis": "along a"}, "Pt2": {"Vzz_1e21_V_per_m2": 10.1, "asymmetry": 0.18, "Vzz_axis": "along a"}, "In": {"Vzz_1e21_V_per_m2": -9.42, "asymmetry": 0.36, "isotope": "115In", "quadrupole_coupling_size_MHz": 176, "highest_NQR_line_MHz": 29.0}}}, "ground_state": {"method": "r²SCAN", "program": "dft", "energy_above_hull_meV_per_atom": 60, "magnetic_order": "none"}, "notes_on_the_results": {"notes": ["By Löwdin's projections in the DFT code, Pt1's d orbitals hold 9.07 electrons, and dxy + dx²−y² − (dxz + dyz)/2 − dz² is −0.01, with z along the axis of Vzz; Pt2's d orbitals hold 9.10 electrons, and dxy + dx²−y² − (dxz + dyz)/2 − dz² is −0.01, with z along the axis of Vzz. These counts move charge from anions to cations, so they compare only between sites with like neighbours, and to about 0.03 electron. A positive imbalance makes Vzz more positive, but uneven p orbitals, which aren't counted, often outweigh it.", "The gradient at Pt1 and Pt2 is what is left of large parts that cancel.", "At Y1, Y2 and In, a coarser mesh of k-points may change the gradient by up to a quarter, or by 0.04 × 10²¹ V/m² where it is small.", "We haven't compared a gradient at Pt1 and Pt2 with measurement, so the known error doesn't cover it."]}, "run_times": {"this_property": ["r²SCAN single point with electric field gradients (11 atoms, 784 k-points): 69 s on 4 vCPUs (Intel Xeon).", "r²SCAN single point with electric field gradients on a coarser k-mesh as a check (11 atoms, 400 k-points): 76 s on 4 vCPUs (Intel Xeon).", "r²SCAN single point (11 atoms, 400 k-points): 43 s on 4 vCPUs (AMD EPYC).", "Together these used 13 vCPU-minutes."]}}